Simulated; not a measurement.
{"formula": "C13H17ClN2O", "space_group": "P-1", "property": "effective masses", "method": {"name": "r²SCAN+rVV10 without spin–orbit coupling or phonons, as the bare bands' conductivity masses, averaged over each edge's carriers at 300 K", "program": "The DFT code and BoltzTraP2 26.3.1"}, "notes": ["A carrier's mass is the harmonic mean over directions.", "The distance to the next band is the least at one k-point, among the states within 0.1 eV of the edge.", "Values are capped at 50 mₑ. A heavier mass is only rough, and the interpolation's noise can make it far too light.", "Coordinates of k are in the reciprocal axes of the conventional cell.", "The remaining notes are on the crystal's structure and ground state.", "In a crystal of molecules, the gap in r²SCAN+rVV10 was typically 35 to 45% narrower than by G₀W₀ in our tests."], "values": {"electron_mass_mₑ": 4.4, "electron_masses_by_direction_mₑ": {"at 24° from [11−1]": 2.9, "at 6° from [011]": 3.9, "at 18° from a": 15}, "electron_density_of_states_mass_mₑ": 4.6, "effective_density_of_conduction_states_at_300_K_per_cm3": 2.5e+20, "conduction_bottom_at": "zone-boundary point k = (0.5, 0, 0.5)", "distance_to_the_next_conduction_band_eV": 0.01, "hole_mass_mₑ": 8.9, "hole_masses_by_direction_mₑ": {"at 4° from [10−1]": 3.6, "at 21° from the normal to the ac plane": 24, "at 26° from [110]": "over 50"}, "hole_density_of_states_mass_mₑ": 10, "effective_density_of_valence_states_at_300_K_per_cm3": 8.3e+20, "valence_top_at": "near k = (0.21, −0.16, 0.12)", "distance_to_the_next_valence_band_eV": 0.06}, "structure": {"cell": {"a": 6.851, "b": 8.276, "c": 11.327, "alpha": 70.84, "beta": 85.59, "gamma": 87.82}, "sites": [["C", "2i", 0.0336, 0.098, 0.2633], ["C", "2i", 0.0902, 0.6872, 0.6657], ["C", "2i", 0.0955, 0.5467, 0.6251], ["C", "2i", 0.1058, 0.921, 0.3394], ["C", "2i", 0.1368, 0.1643, 0.1347], ["C", "2i", 0.1924, 0.8935, 0.7479], ["C", "2i", 0.2535, 0.7459, 0.7037], ["C", "2i", 0.2766, 0.4653, 0.6207], ["C", "2i", 0.2711, 0.1761, 0.9403], ["C", "2i", 0.2724, 0.3553, 0.9538], ["C", "2i", 0.3232, 0.9101, 0.3605], ["C", "2i", 0.4324, 0.6635, 0.6993], ["C", "2i", 0.4433, 0.5226, 0.6571], ["H", "2i", 0.0368, 0.499, 0.399], ["H", "2i", 0.0184, 0.8856, 0.4289], ["H", "2i", 0.0706, 0.8305, 0.2921], ["H", "2i", 0.1704, 0.9398, 0.0865], ["H", "2i", 0.1713, 0.4211, 0.1197], ["H", "2i", 0.2292, 0.8711, 0.8444], ["H", "2i", 0.1796, 0.4455, 0.8884], ["H", "2i", 0.184, 0.1749, 0.864], ["H", "2i", 0.2576, 1.0142, 0.6883], ["H", "2i", 0.2872, 0.3547, 0.5889], ["H", "2i", 0.3624, 1.0022, 0.4049], ["H", "2i", 0.3614, 0.7825, 0.4217], ["H", "2i", 0.4117, 0.9345, 0.272], ["H", "2i", 0.4193, 0.1285, 0.9265], ["H", "2i", 0.4201, 0.4051, 0.943], ["H", "2i", 0.4185, 0.5453, 0.3431], ["H", "2i", 0.438, 0.2958, 0.2698], ["O", "2i", 0.0762, 0.219, 0.3263], ["N", "2i", 0.1776, 0.0715, 0.061], ["N", "2i", 0.1883, 0.3242, 0.082], ["Cl", "2i", 0.211, 0.6862, 0.1053]], "relaxed_in": "r²SCAN+rVV10", "starting_structure": "a measured one from the Crystallography Open Database"}, "ground_state": {"method": "r²SCAN+rVV10", "program": "dft", "energy_above_hull_meV_per_atom": 158, "magnetic_order": "none"}, "notes_on_the_results": {"notes": ["The valence band comes within 0.02 eV of its top at the zone-boundary point k = (0.5, 0, 0.5) too.", "Holes, whose edge lies at a point near k = (0.21, −0.16, 0.12): 3.59 mₑ at 4° from [10−1], 24.1 at 21° from the normal to the ac plane and 65 at 26° from [110], with a harmonic mean of 8.93. Their band comes within 0.02 eV of that edge at the zone-boundary point k = (0.5, 0, 0.5), where the gap counts as direct. Their density-of-states mass, with all bands and valleys, is 10.3 mₑ. At the edge's own wavevector, the next band lies 0.24 eV lower. Among the states within 0.1 eV of the edge, that vertical distance falls to about 0.06 eV.", "The remaining notes are on the crystal's structure and ground state.", "Its volume ends 7% smaller than in the measured structure from which it began. The calculation leaves out thermal and zero-point expansion."], "on_the_method": {"known_error": "We have no test on crystals of molecules or on bands as narrow as its electrons' and holes', whose masses depend strongly on the functional, and whose real carriers often hop as small polarons."}}, "run_times": {"this_property": ["r²SCAN+rVV10 single point with band energies, 6 runs (68 atoms, 18 k-points): from 7 s (bands at 1 k-point) to 81 s (bands at 320 k-points) on 16 vCPUs, summing to 4.4 min.", "BoltzTraP2, band interpolation and Boltzmann transport (68 atoms, 7 bands, 381 irreducible k-points): 3 s on 4 vCPUs (AMD EPYC).", "Together these used 70 vCPU-minutes."]}}